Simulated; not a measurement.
{"formula": "La5Ta2O12", "space_group": "C2/m", "property": "band gap", "method": {"name": "HSE06, without phonons or spin–orbit coupling", "program": "dft", "known_error": "We have no test on such magnets, and in our tests on 44 magnetic insulators of 3d metals HSE06 missed the measured gap by 0.7 eV on average."}, "notes": ["Whether the gap is direct is judged in the zone of the magnetic cell, which is twice as large as the crystal's primitive cell and folds its bands.", "Spin–orbit coupling, which is left out, may change this gap.", "An atomic sphere holds only a third to three quarters of a 4d or 5d ion's spin.", "The remaining notes are on the crystal's structure and ground state.", "r²SCAN can choose the wrong magnetic order, or give one to a crystal that really has none."], "structure": {"cell": {"a": 12.988, "b": 6.112, "c": 7.846, "beta": 107.43}, "sites": [["La", "2a", 0, 0, 0], ["La", "4i", 0.3072, 0, 0.1406], ["La", "4i", 0.3077, 0, 0.6685], ["Ta", "4h", 0, 0.2348, 0.5], ["O", "4i", 0.0014, 0, 0.6844], ["O", "4i", 0.499, 0, 0.6717], ["O", "8j", 0.156, 0.2494, 0.0788], ["O", "8j", 0.1576, 0.2606, 0.5777]], "relaxed_in": "r²SCAN", "starting_structure": "a calculated one from the Alexandria database"}, "values": {"band_gap_eV": 1.67, "gap_type": "indirect, but nearly direct", "least_direct_gap_eV": 1.69, "band_gap_with_spin_orbit_eV": null, "sizes_of_the_largest_moments_within_atomic_spheres_μB": {"Ta": 0.17}}, "ground_state": {"method": "r²SCAN", "program": "dft", "energy_above_hull_meV_per_atom": 38, "band_gap_eV": 0.89, "band_gap_with_spin_orbit_eV": 0.88, "magnetic_order": "antiferromagnetic"}, "notes_on_the_results": {"notes": ["HSE06 with spin–orbit coupling isn't set up here for magnets. The change that the coupling makes in r²SCAN would leave a gap of 1.66 eV, but what it does to this partly filled shell there needn't hold in HSE06."]}, "run_times": {"this_property": ["HSE06 single point with band energies (38 atoms, 18 k-points, bands at 6 k-points, spin-polarised): 15 min on 32 vCPUs (AMD EPYC)."]}}